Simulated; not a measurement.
{"formula": "MnPt9In2", "space_group": "P4/mmm", "property": "magnetocrystalline anisotropy and orbital moments", "method": {"name": "r²SCAN with spin–orbit coupling, in the projected form, by second variation, summed by tetrahedra", "program": "dft", "known_error": "On 20 ferromagnetic metals in our tests, given their measured structures and orders, it had the measured easy direction for 16 and the anisotropy constant within a factor of two for 10, but another order can reverse its sign. r²SCAN has no unique form for spins that can tilt. On 60 random magnets with small cells, in the DFT code but with smearing, older PAW data and coarser k-meshes, the spin–orbit part in its multicollinear form, which we trust less, differed from the projected form's by a median of 21%, and had the other sign for 6. In the projected form, second variation came within 10% of self-consistent runs for 56 of the 58 of those that had both."}, "notes": ["With so heavy an element, second variation can be a third off a self-consistent result.", "The anisotropy is for 0 K, and includes the dipolar energy. We haven't tested the orbital moments against measurements.", "An element's sites are numbered as they come in the structure.", "The remaining notes are on the crystal's structure and ground state.", "r²SCAN can give a metal moments that are too large, or that the real one lacks, and can choose the wrong order."], "caution": "The crystal's structure or ground state is in some doubt; see the notes after the results.", "values": {"anisotropy_constant_MJ_per_m3": -0.92, "anisotropy_energy_meV_per_magnetic_atom": -1.1, "easy_plane_at_right_angles_to": "c", "direction_is_clear_of_the_k_point_error": true, "field_that_turns_it_out_of_the_plane_T": 8.3, "spin_magnetisation_T": 0.28, "orbital_moments_μB": {"spins along c": {"Mn": 0.029, "Pt1": 0.012, "Pt3": 0.0, "Pt4": 0.011}, "spins along a": {"Mn": 0.031, "Pt1": 0.005, "Pt3": 0.007, "Pt4": 0.004}}}, "structure": {"cell": {"a": 3.983, "c": 11.934}, "sites": [["Mn", "1a", 0, 0, 0], ["Pt", "1c", 0.5, 0.5, 0], ["Pt", "2e", 0, 0.5, 0.5], ["Pt", "2h", 0.5, 0.5, 0.3301], ["Pt", "4i", 0, 0.5, 0.1595], ["In", "2g", 0, 0, 0.3304]], "relaxed_in": "r²SCAN", "starting_structure": "a calculated one from the Alexandria database"}, "ground_state": {"method": "r²SCAN", "program": "dft", "energy_above_hull_meV_per_atom": 7, "magnetic_order": "ferromagnetic", "kind_of_order_is_decided_in_this_method": false}, "notes_on_the_results": {"notes": ["Spin–orbit coupling is added to the collinear state by second variation. In r²SCAN the spin moments within atomic spheres are Mn 4.07, Pt1 0.15, Pt4 0.11 μB.", "The spins lie in the plane at right angles to c. Along c they cost 1.09 meV per magnetic atom more, so K = −0.92 MJ/m³, to within about 0.11 from the k-points and how they are summed.", "In meV per magnetic atom, the energy along a less that along c is made of −0.95 from spin–orbit coupling in second variation with smearing, −0.07 from removing the smearing and −0.07 from the dipolar fields between the atoms (without a sample's shape). Half the change in each element's spin–orbit energy is Mn +0.09, Pt −0.85, In +0.05. That splits what two elements cause together equally between them, and would add up to the first part if second order were exact.", "Orbital moments are means over a site's atoms, projected on orthogonalised (Löwdin) atomic orbitals, in second variation, and positive where parallel to the atom's spin.", "As a magnet it has no easy axis, and so no magnetic hardness.", "The dipolar part is summed over the spin density of the run without spin–orbit coupling. It leaves out each atom's field on itself, taking an atom to be all the points that lie nearest to it.", "In its projected form, r²SCAN sees the spin density only along the direction that is being tested, so a tilt of the spins away from that direction has no exchange field.", "The finest k-mesh has 5,400 points. The directions' energies are summed on it by tetrahedra, which have no smearing but converge more slowly with the k-mesh. The density, the spin and orbital moments and the elements' shares have a Gaussian smearing of 0.1 eV. The PAW data and the cutoff, of 627 eV, are the defaults of the DFT code.", "The remaining notes are on the crystal's structure and ground state.", "The magnetic order is undecided, since the lowest states are too close to rank with confidence."]}, "run_times": {"this_property": ["r²SCAN single point (12 atoms, 200 k-points, spin-polarised): 43 s on 4 vCPUs (Intel Xeon).", "NumPy and SciPy, dipolar sum over the spin density: 11 s on 4 vCPUs (Intel Xeon).", "r²SCAN single point with force-theorem magnetic anisotropy, continued from the converged state, 2 runs (12 atoms, 200 k-points, spin-polarised): 5.9 min (1,600-point k-mesh for the non-self-consistent bands) and 12 min (5,400-point k-mesh for the non-self-consistent bands) on 4 vCPUs (Intel Xeon).", "Together these used 76 vCPU-minutes."]}}